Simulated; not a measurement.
{"formula": "Ni2RhIr", "space_group": "I-4m2", "property": "magnetic ground state among collinear orders", "method": {"name": "r²SCAN", "program": "dft", "known_error": "On metals of V to Ni other than oxides and halides in our tests, it told rightly whether a magnet has a net moment or is an antiferromagnet in 82 of 96, made strong magnets' net moments 14% too large on average, and gave moments to 13 of 22 that have no magnetic order. Its competing phases and elements may have used any of our builds. Put on one zero, their energies agreed within 0.13 meV per atom in nine of ten, but about one magnetic run in fifty ended in another state."}, "notes": ["The moments are spins alone, and a site's is that within a sphere whose radius is about 0.4 of its atom's shortest bond.", "A label such as Ni1 counts that element's sites, in the structure's order.", "The values with spin–orbit coupling rest on a further run, with no atom moved and the spins started along c. All the others leave it out.", "Plain r²SCAN's moments in the antiferromagnetic metals that we tested were about right where the measured ones are large, but 1 to 2 μB too high where those are about 2 μB or less. Plain r²SCAN also gives moments, small or large, to many metals that have no magnetic order."], "caution": "Some of these results are doubtful; see the notes after them.", "structure": {"cell": {"a": 3.627, "c": 7.465}, "sites": [["Ni", "2a", 0, 0, 0], ["Ni", "2c", 0, 0.5, 0.25], ["Rh", "2b", 0, 0, 0.5], ["Ir", "2d", 0, 0.5, 0.75]], "relaxed_in": "r²SCAN", "starting_structure": "a calculated one from the Alexandria database"}, "values": {"magnetic_order": "antiferromagnetic", "kind_of_order_is_decided_in_this_method": false, "net_moment_μB_per_formula_unit": 0.0, "site_moments_μB": {"Ni1": [0.28, -0.28], "Ni2": [0.4, -0.4]}, "with_spin_orbit": {"sizes_of_spin_moments_μB": {"Ni": 0.29}}, "without_it_on_the_same_k_points": {"sizes_of_spin_moments_μB": {"Ni": {"from": 0.29, "to": 0.41}}}, "list_of_orders": [{"order": "parallel spins", "energy_meV_per_magnetic_atom": 0}, {"order": "the ground state's order (spins opposed in 3/4 of the Ni1–Ni2 pairs at 2.60 Å)", "energy_meV_per_magnetic_atom": 0.2}, {"order": "no moments", "energy_meV_per_magnetic_atom": 1.7}]}, "ground_state": {"method": "r²SCAN", "program": "dft", "energy_above_hull_meV_per_atom": 24}, "notes_on_the_results": {"notes": ["By their coarse meshes of k-points, the list's energies can be several meV off.", "The magnetic order is undecided, since the lowest states are too close to rank with confidence. One of them has a net moment of 0.9 μB per formula unit, and the values are for another. Spins are opposed in 3/4 of the Ni1–Ni2 pairs at 2.60 Å and in half of the Ni1–Ni1 pairs at 3.63 Å. DFT often gives a metal weak moments that the real one lacks, so this one's may not be real.", "This is the lowest state found from ten collinear starts. The list's distances and energies, per Ni, are from rougher runs with fewer k-points, on the structure relaxed from parallel spins. With the two compared states relaxed and with the full k-points, this state lies 1.4 meV per Ni below parallel spins."]}}